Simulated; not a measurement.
{"property": "capture of carriers at a defect's level", "host": "wurtzite ZnO", "formula": "ZnO", "space_group": "P6_3mc", "defect": "S on a site of O next to Sn on a site of Zn", "symbol": "S_O–Sn_Zn", "level": "(+1/0)", "series": ["Capture at the levels of S_O–Sn_Zn in wurtzite ZnO", "Capture at the (+1/0) level of S_O in wurtzite ZnO, alone and with a neighbouring defect", "Capture at the (+1/0) level of Sn_Zn in wurtzite ZnO, alone and with a neighbouring defect"], "method": "Every value is calculated by DFT, and not measured, in our plane-wave PAW DFT code. Each is under its method's name: the screened hybrid HSE06; DD-r²SCAN, which is r²SCAN with a share of 1/ε∞ = 0.229 of unscreened exact exchange; the middle-range hybrid HISS; or plain r²SCAN, whose gap is too narrow. The cell has 140 sites, on r²SCAN's lattice, with one mean-value k-point and smooth cutoffs centred on 510 eV (HSE06 and HISS) and 540 eV (DD-r²SCAN and r²SCAN). Each charge's start came from a search of many sites, shapes and spins in r²SCAN and HSE06, on an earlier build. HSE06 relaxed those starts. To find two states that a downhill path joins, one charge's structure is then given the other charge and relaxed. Each method relaxed both states at those spins, and followed each along the line through the minima, with closed shells kept unpolarised. Lower electronic states were searched for at both minima's structures, and not at the other points. The points take a looser SCF tolerance than the default, which moved a test's energy by under 0.2 meV. Where the carrier leaves its orbital on the defect, the difference of the two curves is extended as a straight line. Levels have Kumagai and Oba's correction (Phys. Rev. B 89, 195205), and count from that method's own band edges. The ions beyond the cell are added, as a second vibration that a point charge displaces, to the relaxation energies, Huang–Rhys factors, light, barriers and cross-sections. Cross-sections follow Alkauskas, Yan and Van de Walle (Phys. Rev. B 90, 075202), on each method's anharmonic curves. All take HSE06's electron–phonon coupling with the bands within 26 meV of the edge, uncorrected for the cell's charge, and a point charge's Sommerfeld factor at HSE06's harmonic mean mass. That analysis is by our own code. There is no spin–orbit coupling, dispersion term, vibrational entropy or narrowing of the gap by vibrations.", "lab_check": {"result": "This kind missed most of the marks that were set before it was compared with measurements. Only its levels passed. The figures are HSE06's, mostly for Si, Ge and GaN, and no gate oxide or silicon nitride was checked.", "levels": "Passed in HSE06 and DD-r²SCAN, and missed in the other two. 55 of 57 were found, and missed by 0.13 eV on average (10% of the gap), and by up to 0.67. DD-r²SCAN's missed by 0.13, HISS's by 0.18 and r²SCAN's by 0.28. Differences within a host missed by 0.14 eV, which is 90% of their mean size, though those over 0.2 eV had the right sign in 93% of pairs. The only three in oxides (Ga₂O₃ and ZnO) were all about 0.4 eV too shallow (34 to 71% of their depth). HSE06's gaps of GaN and AlN are 8% too narrow, and the other hybrids' 5 to 16% too wide. Oxides' gaps may be further off.", "relaxation_energies": "Missed. 20 were too large by 0.17 eV on average (53% of the measured mean), as an offset and not a factor, and the other hybrids' were larger still. In GaN about 0.07 eV of that comes from how the measured ones are defined. Changes within a host were good to 28%, and those over 0.1 eV had the right sign in 96% of pairs. Ten phonon energies were 37% too low, largely as they leave out the ions beyond the cell.", "light": "Missed. All 16 energies were too low, by 0.45 eV on average (17%; DD-r²SCAN's missed by 12% and HISS's by 11%) and by up to 1.3 in ZnO, though changes over 0.2 eV within a host all had the right sign. Ten widths in GaN were within 11% on average, but their order was unreliable.", "cross_sections": "Missed badly. 30 of 44 got a value. The 16 that release under three times their relaxation energy were off by a median factor of 10, and by up to 10⁵. The other 14 were off by a median factor of about 6,000, and by up to 10¹⁰ or more, nearly all too low, as were all 7 at attractive centres.", "barriers": "Missed. The cross-sections' own had a value for only 11, which missed by 0.02 eV on average, or as much as their size. Of the 16 classical barriers on the curves, 8 were under 0.1 eV, and the rest were 0.12 to 2.3 eV. So a high barrier or a small cross-section here doesn't show that the real capture is slow."}, "known_error": "A random sample, of 69 levels of 25 defects, was repeated in HSE06 in a cell about twice as large, at one k-point. In gaps over 2 eV the levels moved by 0.3% of the gap on average, the relaxation energies by 1.5% of their mean and the barriers by 5% of theirs. In narrower gaps those were 1.3%, 7% and 27%, the last mostly in a few cases. Cross-sections typically moved under twofold, but at worst by over 10⁵ (in Ge). By the later, fuller set of those repeats, about one in nine distances between the minima, and one in seven Huang–Rhys factors, moved by 10% or more. Searching 26 crossings in all coordinates changed their barriers by about 20% of their mean, and lowered 5 by over 0.1 eV. In a small cell, VASP's HSE06 repeated 172 sums of the two relaxation energies to 0.3% of their mean in the wider gaps, and to 0.5% in the narrower. In one more it ended in another electronic state, and was 55% higher. A barrier that rests on an extended curve is rough. Searching 61 defects again, with three times the random moves, found a lower state at 7 of their 183 stable charges (4%).", "definitions": "Q is the mass-weighted distance along the straight line from the higher charge's minimum (x = 0) to the lower's (x = 1). A charge's relaxation energy is its energy at the other's structure above its own minimum. Its phonon energy is from the cell's curvature along Q about that minimum, and its Huang–Rhys factor counts the phonons in its relaxation. A barrier on the curves is the least classical energy at which the two states meet, with the carrier at its band's edge. Tunnelling or a crossing off the line can make a real activation energy far lower, and a repulsive centre's field adds to it. Marcus's is (released − λ)²/4λ, for the mean relaxation energy λ, where the two are within twofold. A capture is inverted if it releases more than the final charge's relaxation energy. Light's energies are vertical ones, between the level and that band's edge. They're given where they lie in the gap and both charges keep the carrier on the defect, and don't show that it glows. A width is at half height, for a Gaussian. It takes one vibration along the line for all those in the cell, and so is narrower than they would give wherever soft and stiff ones both take part. A cross-section is for direct capture by many phonons alone, into one final structure, and is the coefficient over √(3kT/m), with the density-of-states mass. It leaves out capture through excited or hydrogen-like states, other vibrations, Auger capture and light, so a real one can be far larger. The carrier is taken to be in its band, though many oxides trap holes by themselves. A host's atom between the sites, with an empty site beside it, has sometimes just swung aside by about 1 Å, with its bonds whole. A small v is a vacancy.", "notes_with_values_in_HSE06_unless_they_name_another_method": ["Some of these results are doubtful; see the notes after them."], "band_gap_eV": {"HSE06": 2.54, "DD-r²SCAN": 3.35, "HISS": 3.46, "r²SCAN": 1.26}, "level_above_valence_band_eV": {"HSE06": 2.4, "DD-r²SCAN": 2.91, "HISS": 3.04, "r²SCAN": 1.43}, "distance_between_the_minima_u½Å": {"HSE06": 2.83, "DD-r²SCAN": 2.64, "HISS": 2.69, "r²SCAN": 2.74}, "longest_move_of_an_atom_Å": {"HSE06": 0.2, "DD-r²SCAN": 0.18, "HISS": 0.18, "r²SCAN": 0.19}, "part_of_each_relaxation_energy_from_ions_beyond_the_cell_eV": 0.21, "states": [{"charge": 1, "net_spin_μB": 1, "structure_in_HSE06": "One S lies on a 4-fold site of O, with 3 Zn at 2.29 to 2.31 Å and 1 Sn at 2.39 Å. One Sn lies 0.45 Å from a 4-fold site of Zn, with 3 O at 2.05 Å and 1 S at 2.39 Å. Those two atoms are 2.39 Å apart.", "relaxation_energy_eV": {"HSE06": 0.74, "DD-r²SCAN": 0.81, "HISS": 0.92, "r²SCAN": 0.56}, "phonon_energy_meV": {"HSE06": 21, "DD-r²SCAN": 26, "HISS": 28, "r²SCAN": 16}, "Huang_Rhys_factor": {"HSE06": 28.0, "DD-r²SCAN": 26.0, "HISS": 29.0, "r²SCAN": 25.0}}, {"charge": 0, "net_spin_μB": 0, "structure_in_HSE06": "One S lies on a 4-fold site of O, with 3 Zn at 2.28 to 2.29 Å and 1 Sn at 2.47 Å. One Sn lies 0.65 Å from a 4-fold site of Zn, with 3 O at 2.15 to 2.17 Å and 1 S at 2.47 Å. Those two atoms are 2.47 Å apart.", "relaxation_is_a_rough_one_from_an_extended_curve_in": "HSE06 and r²SCAN", "relaxation_energy_eV": {"HSE06": 0.55, "DD-r²SCAN": 0.59, "HISS": 0.71, "r²SCAN": 0.4}, "phonon_energy_meV": {"HSE06": 22, "DD-r²SCAN": 25, "HISS": 28, "r²SCAN": 18}, "Huang_Rhys_factor": {"HSE06": 18.0, "DD-r²SCAN": 18.0, "HISS": 21.0, "r²SCAN": 14.0}}], "electron_capture": {"reaction": "S_O–Sn_Zn(+1) + e⁻ → S_O–Sn_Zn(0)", "centre": "attractive", "energy_released_eV": {"HSE06": 0.14, "DD-r²SCAN": 0.44, "HISS": 0.42, "r²SCAN": -0.17}, "barrier_on_the_curves_eV": {"HSE06": 0.09, "DD-r²SCAN": 0.01, "HISS": 0.04}, "Marcus's_barrier_eV": {"HSE06": 0.1, "DD-r²SCAN": 0.02, "HISS": 0.05, "r²SCAN": 0.22}, "absorbed_light_that_frees_the_carrier_eV": {"HSE06": 0.88, "DD-r²SCAN": 1.25, "HISS": 1.34, "r²SCAN": 0.39}, "doubts_on_the_cross_section": "A value over 1.7e-13 cm² passes what s-wave scattering allows at 300 K, so it only shows that the capture is very fast.", "direct_multiphonon_cross_section_at_300_K_cm²": {"HSE06": 8.1e-14, "DD-r²SCAN": 2.2e-12, "HISS": 6.6e-13, "r²SCAN": 1.4e-16}, "its_range_among_the_hybrids_in_decades": 1.4, "in_HSE06": {"coupling_eV_per_u½Å": 0.19, "coupling_taken_at": "S_O–Sn_Zn(0)", "Sommerfeld_factor_at_300_K": 8.9, "coefficient_at_300_K_cm³_per_s": 1.9e-06, "cross_section_cm²": {"150 K": 3.1e-14, "450 K": 1.1e-13}, "its_activation_energy_near_300_K_eV": 0.03}}, "hole_capture": {"reaction": "S_O–Sn_Zn(0) + h⁺ → S_O–Sn_Zn(+1)", "centre": "neutral", "energy_released_eV": {"HSE06": 2.4, "DD-r²SCAN": 2.91, "HISS": 3.04, "r²SCAN": 1.43}, "Marcus's_barrier_eV": {"HSE06": 1.19, "DD-r²SCAN": 1.75, "HISS": 1.52, "r²SCAN": 0.47}, "emitted_light_eV": {"HSE06": 1.66, "DD-r²SCAN": 2.1, "HISS": 2.12, "r²SCAN": 0.87}, "its_width_at_0_K_eV": {"HSE06": 0.4, "DD-r²SCAN": 0.42, "HISS": 0.44, "r²SCAN": 0.36}, "doubts_on_the_cross_section": "In HSE06 the capture releases over three times its relaxation energy, where one vibration gives far too little, and other routes usually take over.", "direct_multiphonon_cross_section_at_300_K_cm²": {"HSE06": "under 1e-24", "DD-r²SCAN": "under 1e-24", "HISS": "under 1e-24", "r²SCAN": 4.6e-20}, "in_HSE06": {"coupling_eV_per_u½Å": 0.0039, "coupling_taken_at": "S_O–Sn_Zn(0)", "Sommerfeld_factor_at_300_K": 1.0}}, "agreement_between_methods": {"the_level_lies": {"in the gap's upper half": "HSE06, DD-r²SCAN and HISS", "outside the gap": "r²SCAN"}, "the_lower_barrier_on_the_curves_is": {"the electron's": "HSE06, DD-r²SCAN, HISS and r²SCAN"}, "the_electron's_capture_is": {"not inverted": "HSE06, DD-r²SCAN, HISS and r²SCAN"}, "the_hole's_capture_is": {"inverted": "HSE06, DD-r²SCAN, HISS and r²SCAN"}, "range_of_λ_among_the_hybrids_as_percent_of_its_mean": 23}, "atoms_in_HSE06": {"orbital_that_takes_the_carrier": "By Löwdin's projections at x = 0.5 and one k-point, which can make like atoms differ, it has 32% on Sn1 (mostly s), 9% on O2 (mostly p), 9% on O1 (mostly p) and 9% on O3 (mostly p), and 9% on the half of the atoms that is furthest from the defect.", "bonds_and_near_distances_that_change_most_Å_from_+1_to_0": ["O3–Sn1 2.054 → 2.174", "O1–Sn1 2.048 → 2.155", "O2–Sn1 2.049 → 2.155", "S1–Sn1 2.389 → 2.465", "Zn4–O3 2.012 → 1.948", "Zn5–O1 2.020 → 1.959"], "columns": "atom | place at x = 0, in Å from the defect's middle | move to x = 1, in Å | moments at x = 0 and 1, in μB | Bader charges likewise", "nearest_atoms": ["S1 | 0.00 1.13 -0.39 | 0.00 -0.11 0.05 | 0.03 0.00 | -0.98 -1.01", "Sn1 | 0.00 -1.13 0.39 | 0.00 -0.18 0.08 | 0.28 0.00 | 1.85 1.46", "O1 | 1.76 -1.72 -0.47 | 0.09 -0.01 -0.07 | 0.11 0.00 | -1.29 -1.31", "O2 | -1.77 -1.72 -0.47 | -0.10 -0.01 -0.07 | 0.12 0.00 | -1.29 -1.31", "O3 | 0.00 -0.69 2.40 | 0.00 0.06 0.14 | 0.11 0.00 | -1.29 -1.32", "Zn1 | 1.86 2.23 0.37 | -0.04 -0.03 -0.01 | 0.00 0.00 | 1.24 1.23", "Zn2 | -1.86 2.23 0.37 | 0.04 -0.03 -0.01 | 0.00 0.00 | 1.24 1.23", "Zn3 | 0.00 1.15 -2.70 | 0.00 -0.02 0.07 | 0.00 0.00 | 1.25 1.24", "Zn4 | 0.00 1.26 2.89 | 0.00 0.02 0.02 | 0.01 0.00 | 1.32 1.31", "Zn5 | 1.65 -1.66 -2.48 | 0.00 0.01 0.00 | 0.01 0.00 | 1.31 1.30"]}, "curves_in_HSE06": {"columns": "x | Q in u½Å | the cell's energy in eV above its own minimum, of S_O–Sn_Zn(+1) | of S_O–Sn_Zn(0). Brackets mark a point that the curve leaves out, as one charge's electrons are changing their state there or before it, and a dash one that wasn't obtained.", "points": ["-3.09 | -8.73 | (2.600) | –", "-2.77 | -7.82 | (1.939) | –", "-1.53 | -4.33 | (0.415) | (0.952)", "-0.53 | -1.51 | 0.091 | (0.530)", "0.00 | 0.00 | 0.000 | (0.313)", "0.25 | 0.71 | 0.030 | 0.202", "0.50 | 1.41 | 0.126 | 0.101", "0.75 | 2.12 | 0.293 | 0.028", "1.00 | 2.83 | 0.533 | 0.000", "1.58 | 4.45 | 1.346 | 0.176", "2.05 | 5.79 | 2.252 | 0.610", "2.57 | 7.26 | 3.455 | 1.393", "3.14 | 8.88 | (4.966) | 2.581"]}, "host_crystal": {"primitive_cell_Å": ["3.2354 0.0000 0.0000", "-1.6177 2.8020 0.0000", "0.0000 0.0000 5.2115"], "supercell_matrix": [[2, 4, -1], [1, -3, -1], [-4, -3, -1]], "nearest_image_Å": 12.4, "means_over_directions_in_r²SCAN": {"optical_permittivity": 4.36, "static_permittivity": 9.08, "mean_longitudinal_optical_phonon_meV": 70}, "masses_of_one_band_and_valley_in_HSE06": {"electron": {"density_of_states": 0.25, "harmonic_mean": 0.25}, "hole": {"density_of_states": 1.7, "harmonic_mean": 0.7}}}, "notes_on_the_results": {"notes_with_values_in_HSE06_unless_they_name_another_method": ["S_O–Sn_Zn(+1) is never the lowest charge (a negative U), by at least 0.12 eV: +2 and 0 are equal at 2.52 eV from the valence band's edge.", "In the search for starts this pair at +1 and 0 lay above its separated parts at every Fermi level, so there it isn't bound, and would last only while they can't move.", "In r²SCAN the level lies outside the gap, so one of the two charges would give up its carrier to a band."]}, "run_times": ["HSE06 relaxation and search for lower electronic states in our DFT code, 3 runs (140 atoms): 18 to 23 s each on one H100.", "HSE06 in our DFT code: both charges' relaxations, the points of both curves, and the searches for lower electronic states (140 atoms): 154 s on one H100.", "HSE06 relaxation of the perfect supercell, and band edges in the primitive cell, in our DFT code (140 atoms): 13 s on one H200.", "HSE06 electron–phonon couplings with the band edges in our DFT code (140 atoms): 106 s on one H100.", "DD-r²SCAN in our DFT code: both charges' relaxations, the points of both curves, and the searches for lower electronic states (140 atoms): 282 s on one H100.", "DD-r²SCAN relaxation of the perfect supercell, and band edges in the primitive cell, in our DFT code (140 atoms): 17 s on one H200.", "HISS in our DFT code: both charges' relaxations, the points of both curves, and the searches for lower electronic states (140 atoms): 204 s on one H100.", "HISS relaxation of the perfect supercell, and band edges in the primitive cell, in our DFT code (140 atoms): 26 s on one H200.", "r²SCAN in our DFT code: both charges' relaxations, the points of both curves, and the searches for lower electronic states (140 atoms): 559 s on 32 vCPUs (Intel Xeon 6975P-C).", "r²SCAN relaxation of the perfect supercell, and band edges in the primitive cell, in our DFT code (140 atoms): 12 s on 32 vCPUs (AMD EPYC)."]}